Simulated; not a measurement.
{"formula": "CsTmMnCl6", "space_group": "P312", "property": "magnetic ground state among collinear orders", "method": {"name": "r²SCAN+U+rVV10 (U = 1.7 eV on Mn)", "program": "our DFT code", "known_error": "On oxides and halides with a U in our tests, it told rightly whether a magnet has a net moment or is an antiferromagnet in 158 of 184, missed measured ordered moments by 0.3 μB on average, and gave an order to 10 of 11 that really have none. Its competing phases and elements may have used any of our builds. Put on one zero, their energies agreed within 0.13 meV per atom in nine of ten, but about one magnetic run in fifty ended in another state."}, "notes": ["The moments are spins alone, and a site's is that within a sphere whose radius is about 0.4 of its atom's shortest bond.", "Tm is calculated as trivalent, with its 4f electrons held in the core, so their moment and levels are left out. Its PAW file is pslibrary's, regenerated with an added f projector that was set by agreement with VASP.", "Tm's empty 4f level may really lie below the conduction band, and narrow the gap.", "In our tests on five chlorides and bromides, the gap in r²SCAN with a U was up to 1.5 eV too narrow."], "caution": "Some of these results are doubtful; see the notes after them.", "values": {"magnetic_order_without_4f_moments": "ferromagnetic", "kind_of_order_is_decided_in_this_method": false, "net_moment_without_4f_moments_μB_per_formula_unit": 5.0, "magnetisation_without_4f_moments_T": 0.2, "site_moments_without_4f_moments_μB": {"Mn": 4.5}, "list_of_orders": [{"order": "spins opposed in 2/3 of the Mn–Mn pairs at 6.66 Å and all at 7.69 Å", "energy_meV_per_magnetic_atom": -0.1}, {"order": "spins opposed in 2/3 of the Mn–Mn pairs at 6.66 Å and none at 7.69 Å", "energy_meV_per_magnetic_atom": -0.1}, {"order": "spins opposed in none of the Mn–Mn pairs at 6.66 Å and all at 7.69 Å", "energy_meV_per_magnetic_atom": 0.0}, {"order": "parallel spins", "energy_meV_per_magnetic_atom": 0}]}, "structure": {"cell": {"a": 6.66, "c": 7.689}, "sites": [["Cs", "1a", 0, 0, 0], ["Tm", "1d", "1/3", "2/3", 0.5], ["Mn", "1f", "2/3", "1/3", 0.5], ["Cl", "6l", 0.3753, 0.0056, 0.3077]], "relaxed_in": "r²SCAN+U+rVV10 (U = 1.7 eV on Mn)", "starting_structure": "a calculated one from the Alexandria database"}, "ground_state": {"method": "r²SCAN+U+rVV10", "program": "our DFT code", "energy_above_hull_meV_per_atom": 32}, "notes_on_the_results": {"notes": ["By their coarse meshes of k-points, the list's energies can be several meV off.", "The magnetic order is undecided, since the lowest states are too close to rank with confidence. One of them has opposed spins and no net moment, and the values are for another.", "No state is clearly lower than this one, of those found from four collinear starts. The list's distances and energies, per Mn, are from rougher runs with fewer k-points, on the structure relaxed from parallel spins. With the full k-points, and relaxed only where that promised a gain, the best other state lies 0.1 meV per Mn lower. That is so slight that parallel spins are shown by convention. The gap depends on the order: in r²SCAN+U+rVV10 and on the same k-points, another state, with opposed spins and no net moment, has a gap that is 0.08 eV wider."]}}